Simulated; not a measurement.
{"material": "amorphous Hf₈₂Mg₁₀La₈ oxide", "nominal_atomic_percent": {"Hf": 28.67, "La": 2.8, "Mg": 3.5, "O": 65.03}, "how_its_cells_were_made": "The learned potential PET-MAD-S 1.6 cooled 6 melts of about 100 atoms (starting temperature 4200 to 4500 K) at 93 to 98 K/ps, with its pressure corrected to DFT's, to 45% of their starting temperature, and then to 300 K in a few ps. VASP, in r²SCAN+rVV10 without spin, then relaxed each glass's atoms and volume at 0 K. Springs kept the hot anions from pairing. So fast a quench leaves more disorder than a real glass has, and the composition may really crystallise or unmix.", "cell": "Number 1 of 6. One cell's values scatter about the glass's.", "atoms_in_the_cell": {"Hf": 29, "La": 2, "Mg": 4, "O": 65}, "structure": {"method": "A learned potential's quench, last relaxed in r²SCAN+rVV10 by our DFT code.", "cubic_cell_side_angstrom": 10.712, "positions_angstrom": {"Hf": [[6.89, 8.62, 7.81], [3.02, 5.71, 6.4], [9.91, 0.25, 8.18], [5.36, 7.82, 4.94], [0.66, 5.22, 8.58], [0.44, 7.74, 6.64], [8.96, 8.23, 3.67], [9.93, 2.71, 5.77], [4.46, 9.07, 10.02], [5.94, 6.9, 2.02], [6.07, 5.66, 8.78], [7.64, 8.85, 0.23], [1.92, 0.44, 10.11], [5.76, 4.05, 6.0], [7.8, 3.57, 3.5], [2.47, 2.28, 7.11], [0.63, 5.57, 3.55], [7.84, 0.16, 5.53], [1.67, 2.26, 3.31], [8.63, 3.57, 8.7], [6.05, 0.58, 1.33], [4.49, 1.09, 4.62], [2.13, 6.15, 0.74], [9.44, 5.77, 0.86], [4.22, 4.24, 3.29], [10.14, 10.46, 1.51], [6.79, 3.6, 0.56], [3.56, 3.39, 10.52], [3.33, 9.42, 6.86]], "La": [[5.95, 1.27, 8.43], [2.99, 9.21, 2.48]], "Mg": [[10.23, 8.07, 9.55], [8.65, 5.91, 6.35], [0.7, 10.52, 4.81], [0.11, 2.93, 0.71]], "O": [[2.01, 2.22, 0.46], [8.37, 2.04, 4.69], [1.08, 2.11, 5.31], [8.38, 8.51, 9.16], [6.05, 4.83, 2.27], [7.02, 6.63, 7.21], [4.08, 7.51, 6.5], [2.18, 4.25, 3.83], [5.22, 2.2, 0.31], [4.65, 5.51, 4.95], [1.8, 4.2, 7.2], [9.01, 2.0, 7.53], [1.61, 9.17, 5.87], [3.43, 0.65, 6.42], [4.59, 5.04, 7.54], [6.84, 8.94, 5.82], [7.04, 2.21, 2.08], [6.79, 3.79, 7.75], [3.44, 4.72, 1.47], [0.04, 1.64, 2.27], [9.96, 4.07, 4.21], [5.12, 9.63, 7.97], [3.9, 3.05, 5.78], [9.66, 6.52, 2.73], [8.05, 10.57, 1.23], [1.08, 1.2, 8.14], [4.4, 7.39, 3.2], [8.59, 4.11, 1.6], [1.71, 6.98, 2.5], [7.87, 10.47, 7.63], [8.09, 9.98, 3.83], [9.63, 8.61, 0.74], [7.48, 4.77, 5.15], [10.4, 0.6, 10.19], [10.01, 6.63, 7.96], [7.66, 2.32, 9.93], [5.2, 0.15, 3.01], [10.27, 3.98, 9.84], [2.3, 4.81, 9.81], [9.9, 0.31, 5.97], [4.33, 9.54, 4.97], [1.35, 6.37, 5.3], [5.86, 7.56, 9.43], [5.8, 3.09, 4.17], [1.9, 6.78, 7.78], [3.4, 7.63, 0.32], [7.81, 5.08, 9.9], [0.34, 6.51, 10.38], [2.33, 0.44, 3.8], [3.57, 2.2, 8.82], [3.68, 2.36, 3.0], [9.5, 7.52, 5.41], [6.28, 10.31, 10.08], [5.75, 8.76, 1.2], [0.53, 4.73, 1.6], [7.69, 6.91, 0.98], [5.26, 4.62, 10.29], [10.6, 9.46, 3.27], [6.09, 1.17, 5.96], [3.82, 10.6, 0.46], [6.99, 7.38, 3.61], [0.07, 9.2, 8.07], [9.78, 4.33, 7.08], [1.32, 9.98, 0.89], [2.78, 9.68, 8.9]]}}, "density": {"method": "The volume that VASP's r²SCAN+rVV10 gave after the learned potential's quench.", "known_error": "It was 4% from the measured density (root mean square) in 45 oxide glasses and dense films.", "g_per_cm3": 8.9}, "thermal_conductivity": {"method": "Calculated by the harmonic theory of Allen and Feldman, in r²SCAN+rVV10 without spin, by our plane-wave PAW DFT code. That relaxed the cell's atoms again at its volume, to 0.003 eV/Å, and found its force constants by perturbation theory, at 500 eV and Γ. They were interpolated to 4×4×4 wavevectors, with the long-ranged forces of the Born charges. A mode's diffusivity sums its couplings to the others by the heat flux, and we gave that sum's delta function a Gaussian's standard deviation of 1.1 meV, which is four spacings of the lower half of the modes. The modes have Bose–Einstein statistics, and the structure is frozen at every temperature. Anharmonicity, the long free paths of sound waves, any electrons' heat and a film's interfaces are left out.", "known_error": "It usually reads low, and it failed its check on films. For about 55 bulk oxide glasses at room temperature, it gave a median 0.8 of the measured value, and 0.65 to 1.1 for eight in ten. About a quarter of those were measured as diffusivities, which we multiplied by our own heat capacities. For 19 oxide and nitride films the median was 0.8 too, but that range was 0.5 to 1.6, and it predicted the changes between one laboratory's films no better than assuming none. In–Zn and In–Ga–Zn oxides read 0.45 to 0.75, and no oxide of Hf or Zr could be checked. Other temperatures are nearly unchecked, and the cold values can be much lower still, as Si₃N₄'s was at 100 K.", "cautions": ["Some of these results are doubtful; see the notes after them."], "at_300_k_w_per_m_k": 0.822, "along_x_y_and_z_at_300_k_w_per_m_k": [0.854, 0.783, 0.83], "by_temperature_w_per_m_k": {"100 K": 0.413, "150 K": 0.566, "200 K": 0.68, "250 K": 0.763, "300 K": 0.822, "400 K": 0.896, "500 K": 0.937, "600 K": 0.961}, "notes_on_the_results": {"cautions": ["In this cell, some interpolated modes away from Γ are imaginary, and are left out."]}}, "dielectric_response": {"method": "Perturbation theory in r²SCAN+rVV10 by our DFT code, on a shifted 2×2×2 mesh, with the ions' part from the harmonic modes at Γ. One soft mode can dominate that part in a cell.", "known_error": "These weren't themselves checked against measurements. In 356 oxide cells both constants were a median 2% above those of a method in VASP, whose static constant erred by about 25% against measured oxides. That one was 1.6 to 1.8 times too high for five of nine films with much La or Zr, and only 0.4 to 0.6 of the four highest measured constants, those of Nb₂O₅, SrTa₂O₆, LaLuO₃ and a bismuth borate.", "electronic_dielectric_constant": 4.29, "static_dielectric_constant": 22.2, "mean_born_charges_e": {"Hf": 4.97, "La": 4.32, "Mg": 2.19, "O": -2.49}}, "run_times": ["r²SCAN+rVV10 relaxation, perturbation theory with a field and Allen–Feldman sums in our DFT code (100 atoms): 779 s on 16 vCPUs (AMD EPYC)."]}